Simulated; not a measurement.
{"formula": "CsNaVTe3", "space_group": "Cmcm", "property": "altermagnetism and spin splitting", "method": {"name": "r²SCAN+rVV10", "program": "dft", "known_error": "Its classing of a given order agreed with a second analysis for all 137 antiferromagnets in our tests, so it is as sure as the calculated order and structure."}, "notes": ["The values leave out spin–orbit coupling.", "The remaining notes are on the crystal's structure and ground state.", "Without a U, the gap in r²SCAN+rVV10 of a compound with moments on an open d shell can be several times too narrow.", "r²SCAN+rVV10 can choose the wrong magnetic order, or give one to a crystal that really has none."], "values": {"is_altermagnet": false, "largest_spin_moment_within_a_sphere_μB": 1.38}, "structure": {"cell": {"a": 8.063, "b": 14.235, "c": 7.623}, "sites": [["Cs", "4c", 0, 0.2371, 0.25], ["Na", "4c", 0, 0.5579, 0.25], ["V", "4c", 0, 0.9425, 0.25], ["Te", "4c", 0, 0.7684, 0.25], ["Te", "8e", 0.2157, 0, 0]], "relaxed_in": "r²SCAN+rVV10", "starting_structure": "a calculated one from the Alexandria database"}, "ground_state": {"method": "r²SCAN+rVV10", "program": "dft", "energy_above_hull_meV_per_atom": 71, "magnetic_order": "antiferromagnetic"}, "notes_on_the_results": {"notes": ["In the calculated order, spins are parallel out to 7.62 Å, and opposed in half of the V–V pairs at 7.80 Å and in all at 8.06 Å. The real crystal's pattern can be another.", "It isn't an altermagnet, since a translation takes one spin's atoms to the other's, which makes the two spins' bands the same at every k-point. None of the orders that were searched is one."]}}